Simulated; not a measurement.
{"formula": "SrCaYBiO6", "space_group": "P-4n2", "property": "orbital make-up of the electronic states", "method": {"name": "r²SCAN, with Löwdin's projections of the states", "program": "our DFT code", "known_error": "In our tests on 61 crystals, our DFT code and VASP agreed within 0.05 eV on a centre and 1 point on a share nine times in ten, but another choice of orbitals often changes a share by 10 to 60% of itself, and typically moves a centre by 0.1 eV, or by 0.3 for an early metal's d and 0.7 for a metal's p."}, "notes": ["Our DFT code projects the states on free atoms' orbitals, made orthogonal by Löwdin's method, and our own script averages over energy, so counts and shares are approximate.", "A shell's centre is the mean energy of the middle 80% of its filled states, over all its element's atoms, and its marks are the means around their 10% and 90% points. Its count includes its share of the bonds, so a formally empty shell has one too.", "What a shell has below the lowest energy that is counted, as in the 2s bands of N, O and F, is left out, so its count can be short.", "Energies are from the valence-band top, and states are counted down to −12 eV, or −17 for Bi 6s. A shell may have gaps between its marks, so its centre is a mean and needn't be a level. Weight in a distant band can pull a mark far out, and the centre too.", "The shares of the highest filled and the lowest empty state are means over any states that are degenerate with them. Those within 0.3 eV can differ, since a flatter band nearby can outweigh that state.", "The rest of the states lies in shells that aren't named, such as most elements' outer s, or in no orbital, as between the atoms. Most metals' empty p shells aren't projected on, so their neighbours' counts and shares take in part of that weight.", "The empty d shells of Sr and Ca are projected on for the shares, and not for the counts.", "The d shells of Sr, Ca and Y are wide enough to take in part of the neighbours' states, so their weight in the filled states can be too high.", "These states are calculated without spin–orbit coupling, which would split Bi 6p.", "The remaining notes are on the crystal's structure and ground state.", "The gap in r²SCAN is typically 20 to 30% too narrow, by our tests."], "structure": {"cell": {"a": 5.843, "c": 8.511}, "sites": [["Sr", "2c", 0, 0.5, 0.25], ["Ca", "2d", 0, 0.5, 0.75], ["Y", "2a", 0, 0, 0], ["Bi", "2b", 0, 0, 0.5], ["O", "4e", 0, 0, 0.256], ["O", "8i", 0.1659, 0.3162, 0.5116]], "relaxed_in": "r²SCAN", "starting_structure": "a calculated one from the Materials Project"}, "values": {"filled_shells": {"Y 4d": {"electrons_per_atom": 1.3, "centre_eV": -2.23, "lower_mark_eV": -3.9, "upper_mark_eV": -0.9}, "Bi 6s": {"electrons_per_atom": 0.9, "centre_eV": -8.13, "lower_mark_eV": -8.5, "upper_mark_eV": -8.0}, "Bi 6p": {"electrons_per_atom": 1.1, "centre_eV": -3.63, "lower_mark_eV": -4.0, "upper_mark_eV": -2.9}, "O 2p": {"electrons_per_atom": 5.1, "centre_eV": -1.5, "lower_mark_eV": -3.6, "upper_mark_eV": -0.3}}, "shares_within_0.3_eV_of_the_valence_band_top_percent": {"O 2p": 96, "Y 4d": 1, "Sr 4d": 1, "Ca 3d": 1, "the rest": 2}, "shares_within_0.3_eV_of_the_conduction_band_bottom_percent": {"O 2p": 39, "Bi 6s": 33, "Y 4d": 16, "Ca 3d": 2, "Sr 4d": 1, "the rest": 9}, "shares_of_the_highest_filled_state_percent": {"O 2p": 99, "the rest": 1}, "shares_of_the_lowest_empty_state_percent": {"O 2p": 36, "Bi 6s": 34, "Y 4d": 19, "Ca 3d": 2, "Sr 4d": 1, "the rest": 8}}, "ground_state": {"method": "r²SCAN", "program": "our DFT code", "energy_above_hull_meV_per_atom": 70, "magnetic_order": "none"}, "notes_on_the_results": {"notes": ["The remaining notes are on the crystal's structure and ground state.", "Another structure of this formula, one from the Materials Project in space group P-1, lies 67 meV per atom below the crystal."]}, "run_times": {"this_property": ["Our DFT code, r²SCAN single point with density of states, 2 runs (20 atoms, 75 k-points, 700-point k-mesh for the density of states): 39 to 54 s each on 16 vCPUs (AMD EPYC).", "Of these, the runs added for the analysis of the shells (methods run: r²SCAN) used 10 vCPU-minutes.", "Of these, the runs added for the analysis of the band edges (methods run: r²SCAN) used 14 vCPU-minutes.", "A calculation may also rest on runs that weren't added for it."]}}